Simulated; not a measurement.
{"formula": "Sr2Ir4InSb3", "space_group": "P-4m2", "property": "plasma frequency and Fermi velocity", "method": {"name": "r²SCAN", "program": "The DFT code and BoltzTraP2 26.3.1", "known_error": "In our tests on 28 metals, its plasma frequencies missed the measured ones by 13% in the median and were mostly too high, most of all in the magnets Fe and FeSn, at 1.7 and 2.6 times the measured."}, "notes": ["BoltzTraP2 interpolated the bands from 105 irreducible k-points. The sums over the Fermi surface are at 300 K, without spin–orbit coupling. The plasma frequency is Drude's, unscreened. All electrons are taken to have one mean free path λ, which isn't calculated. Correlations that make electrons heavier are left out."], "structure": {"cell": {"a": 4.455, "c": 11.033}, "sites": [["Sr", "2g", 0, 0.5, 0.2504], ["Ir", "1a", 0, 0, 0], ["Ir", "1b", 0.5, 0.5, 0], ["Ir", "2g", 0, 0.5, 0.6342], ["In", "1c", 0.5, 0.5, 0.5], ["Sb", "1d", 0, 0, 0.5], ["Sb", "2g", 0, 0.5, 0.8677]], "relaxed_in": "r²SCAN", "starting_structure": "a calculated one from the Alexandria database"}, "values": {"plasma_frequency_eV": 3.19, "rms_fermi_velocity_1e5_m_per_s": 4.24, "resistivity_times_mean_free_path_1e-16_ohm_m2": 22.3, "lowest_plasma_frequency_eV": 1.96, "highest_plasma_frequency_eV": 3.65, "resistivity_times_mean_free_path_along_best_axis_1e-16_ohm_m2": 16.9, "resistivity_times_mean_free_path_along_worst_axis_1e-16_ohm_m2": 60.7}, "ground_state": {"method": "r²SCAN", "program": "dft", "energy_above_hull_meV_per_atom": 27, "magnetic_order": "none"}, "notes_on_the_results": {"notes": ["The plasma frequency is 3.65 eV in the ab plane and 1.96 along c, with a root mean square of 3.19. On their own k-mesh, these sums have 0.47 states per eV and atom at the Fermi level.", "The resistivity times λ is 16.9 × 10⁻¹⁶ Ω m² in the ab plane and 60.7 along c, with a harmonic mean of 22.3."]}, "run_times": {"this_property": ["r²SCAN single point with band energies (10 atoms, 196 k-points, bands at 50 k-points): 33 s on 4 vCPUs (AMD EPYC).", "r²SCAN single point with band energies, 2 runs (10 atoms, 196 k-points): 16 s (bands at 105 k-points) and 33 s (bands at 320 k-points) on 16 vCPUs (AMD EPYC).", "BoltzTraP2, band interpolation and Boltzmann transport, 2 runs (10 atoms, 8 bands): 3 s (50 irreducible k-points) and 3 s (105 irreducible k-points) on 4 vCPUs (AMD EPYC).", "Together these used 16 vCPU-minutes."]}}